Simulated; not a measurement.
{"formula": "CoAl", "space_group": "Pm-3m", "property": "phonon-limited electrical resistivity", "method": {"name": "An attempt at harmonic phonons and their coupling to the electrons by linear response in r²SCAN, without spin–orbit coupling, and then at the Boltzmann equation, whose result our own script scales to the converged plasma energy", "program": "dft", "known_error": "In our tests it gave 0.35 to 1.6 times the measured resistivities of 37 compounds, and typically 0.85 times."}, "notes": ["The remaining notes are on the crystal's structure and ground state.", "r²SCAN can give a metal moments that are too large, or that the real one lacks, and can choose the wrong order."], "caution": "Some of these results are doubtful; see the notes after them.", "values": {"resistivity_300K_microohm_cm": null}, "structure": {"cell": {"a": 2.834}, "sites": [["Co", "1a", 0, 0, 0], ["Al", "1b", 0.5, 0.5, 0.5]], "relaxed_in": "r²SCAN", "starting_structure": "a calculated one from the Materials Project"}, "ground_state": {"method": "r²SCAN", "program": "dft", "energy_above_hull_meV_per_atom": 0, "magnetic_order": "antiferromagnetic"}, "notes_on_the_results": {"notes": ["No value is given. The ground state has moments, which a run in PBEsol didn't keep, and this calculation is of the crystal without them.", "The run's numbers follow all the same. They may be far off.", "The DFT code relaxed the crystal again in r²SCAN, where its volume is 1.2% smaller. Linear response gave its harmonic phonons and their coupling to the electrons, on a mesh that stands for a supercell 12 Å wide. The electrons' smearing of 0.4 eV, with which the phonons were calculated, can hide a weak charge-density wave.", "By the Boltzmann equation, phonons give a perfect crystal 3.47 μΩ cm at 300 K.", "Carriers, in r²SCAN: a plasma energy of 3.81 eV, 0.29 states per eV per atom at the Fermi level, and a root mean square speed of 0.46 × 10⁶ m/s.", "Scattering: λ = 0.05, and λ_tr = 0.05 with each collision counted by how much it turns the current. Half of λ_tr comes from phonons under 30.4 meV. The lifetime, by Drude's formula, is 97.3 fs.", "In μΩ cm, the resistivity is 1207 λ_tr over the square of the plasma energy in eV, times 0.86 for how fully 300 K excites the phonons, and times 0.97 for the rest: the current favours the states that scatter least, and the bands change within kT of the Fermi level. With only the temperature and the phonons' excitation changed, as in Ziman's formula, it rises by 0.429% per K at 300 K, and falls to 0.24 μΩ cm at 77 K, where that formula errs high.", "The mean free path, weighted by the current, is 85.2 nm. A square wire 8 nm wide would have 36.1 μΩ cm, if its walls scatter every electron diffusely.", "By Drude's formula, the resistivity is scaled from the plasma energy on the Fermi surface's mesh to the converged one. The mean free path isn't scaled, and its change with the mesh isn't given. With an eighth of the points on the mesh for the Fermi surface, the resistivity comes out 7% higher, and the wire's differs by 6%. That is usually mostly the coarser mesh's own error, and no error bar. The full mesh's density of states is within 3% of the converged one. The phonons' own mesh wasn't refined. The phonons were calculated directly at only some of the wavevectors that would double the primitive cell, so an instability there could be missed. They are only interpolated at q = (0.5, 0, 0) and q = (0.5, 0.5, 0) in the reciprocal axes of the cell that is given.", "The remaining notes are on the crystal's structure and ground state.", "In its magnetic order, a distortion strains the crystal by up to 1.7%, which is averaged out in the structure that is given."]}, "run_times": {"this_property": ["r²SCAN single point (2 atoms, 500 k-points): 1 s on 4 vCPUs (AMD EPYC).", "r²SCAN relaxation, 2 runs (2 atoms): 9 s (4,000 k-points, 4 steps) and 10 s (9,826 k-points, 2 steps) on 4 vCPUs (AMD EPYC).", "r²SCAN DFPT electron–phonon coupling with its ground state, Boltzmann resistivity and Eliashberg equations (2 atoms, 1,458 k-points, 54-point q-mesh, 27,648-point fine k- and q-mesh): 3.7 min on 16 vCPUs (Intel Xeon).", "Together these used 60 vCPU-minutes."]}}